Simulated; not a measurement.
{"formula": "Sr6Si2NCl", "space_group": "Fm-3m", "property": "spin–orbit splittings at the band edges", "method": {"name": "r²SCAN with spin–orbit coupling", "program": "dft", "known_error": "In our tests on 11 semiconductors with no atom heavier than tellurium, r²SCAN's split-off energies were typically 5% under the measured ones (in Carrier and Wei, arXiv:cond-mat/0403409), while its gaps are usually too narrow, and its spin splittings have had only one test against measurement (Sakano et al., arXiv:1205.3005)."}, "notes": ["The bands, and so the gap, were made self-consistent with spin–orbit coupling, with no atom moved.", "The crystal has an inversion, which with time reversal keeps every level twofold, so no band's spins are split."], "caution": "The crystal's structure or ground state is in some doubt; see the notes after the results.", "values": {"r²SCAN_gap_without_the_coupling_eV": 0.3, "r²SCAN_gap_with_the_coupling_eV": 0.29, "valence_top_at": "Γ", "conduction_bottom_at": "Γ", "valence_split_off_energy_eV": 0.036, "valence_spin_splitting_meV": 0, "valence_spin_splitting_coefficient_α_eV_Å": 0, "conduction_spin_splitting_meV": 0, "conduction_spin_splitting_coefficient_α_eV_Å": 0}, "structure": {"cell": {"a": 10.59}, "sites": [["Sr", "24e", 0.2339, 0, 0], ["Si", "8c", 0.25, 0.25, 0.25], ["N", "4a", 0, 0, 0], ["Cl", "4b", 0.5, 0.5, 0.5]], "relaxed_in": "r²SCAN+rVV10", "starting_structure": "a guess, made by putting other elements into a known structure and scaling its cell"}, "ground_state": {"method": "r²SCAN+rVV10", "program": "dft", "energy_above_hull_meV_per_atom": 153, "magnetic_order": "none"}, "notes_on_the_results": {"notes": ["Without the coupling, the valence edge at Γ is a threefold level. With it, the edge there is fourfold, counting spins, and a twofold level lies 36 meV lower, which is the split-off energy.", "Without the coupling, the conduction edge isn't a threefold level that lies clear of the other bands, so it gets no split-off energy.", "The remaining notes are on the crystal's structure and ground state.", "In r²SCAN+rVV10, a gap as narrow as this crystal's is often half the real one, or less."]}, "run_times": {"this_property": ["r²SCAN single point, 2 runs (10 atoms): 7 s (3×3×3 k-mesh) and 11 s (5×5×5 k-mesh) on 4 vCPUs (Intel Xeon).", "r²SCAN single point with band energies, 4 runs (10 atoms, 5×5×5 k-mesh): from 7 s (bands at 2 k-points) to 13 s (bands at 32 k-points) on 4 vCPUs (Intel Xeon), summing to 36 s.", "r²SCAN+SOC single point with band energies (10 atoms, 4×4×4 k-mesh, with a search for the band edges over many further k-points): 9 s on 16 vCPUs (Intel Xeon).", "Together these used 6.0 vCPU-minutes."]}}